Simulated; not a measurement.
{"formula": "LuCr4Al8", "space_group": "I4/mmm", "property": "orbital make-up of the electronic states", "method": {"name": "r²SCAN, with Löwdin's projections of the states", "program": "our DFT code", "known_error": "In our tests on 61 crystals, our DFT code and VASP agreed within 0.05 eV on a centre and 1 point on a share nine times in ten, but another choice of orbitals often changes a share by 10 to 60% of itself, and typically moves a centre by 0.1 eV, or by 0.3 for an early metal's d and 0.7 for a metal's p."}, "notes": ["Our DFT code projects the states on free atoms' orbitals, made orthogonal by Löwdin's method, and our own script averages over energy, so counts and shares are approximate.", "A shell's centre is the mean energy of the middle 80% of its filled states, over all its element's atoms, and its marks are the means around their 10% and 90% points. Its count includes its share of the bonds, so a formally empty shell has one too.", "Energies are from the Fermi level, and states are counted down to −12 eV, or −17 for Lu 5d, Cr 3d and Al 3p. A shell may have gaps between its marks, so its centre is a mean and needn't be a level. Weight in a distant band can pull a mark far out, and the centre too.", "Densities of states are of both spins, and are converged to about 5%, except beside narrow peaks and in dips. Those at the Fermi level are averaged over about 0.1 eV, so beside a steep edge they take in its tail.", "The rest of the states lies in shells that aren't named, such as most elements' outer s, or in no orbital, as between the atoms. Most metals' empty p shells aren't projected on, so their neighbours' counts and shares take in part of that weight.", "The d shell of Lu is wide enough to take in part of the neighbours' states, so its weight in the filled states and at the Fermi level can be too high.", "r²SCAN puts Lu's filled 4f levels too high, so their centre is too shallow.", "These states are calculated without spin–orbit coupling, which would split Lu 4f.", "The remaining notes are on the crystal's structure and ground state.", "r²SCAN puts the magnetic metals Cr, Fe and Co too low in energy beside many of their compounds, so one that has been made can seem unstable, most of all where that element is among its competing phases.", "r²SCAN can give a metal moments that are too large, or that the real one lacks, and can choose the wrong order."], "values": {"filled_shells": {"Lu 5d": {"electrons_per_atom": 2.3, "centre_eV": -2.56, "lower_mark_eV": -6.3, "upper_mark_eV": -0.6}, "Lu 4f": {"electrons_per_atom": 14.0, "centre_eV": -5.2, "lower_mark_eV": -5.2, "upper_mark_eV": -5.1}, "Cr 3d": {"electrons_per_atom": 5.1, "centre_eV": -2.47, "lower_mark_eV": -4.4, "upper_mark_eV": -1.0}, "Al 3p": {"electrons_per_atom": 2.2, "centre_eV": -3.72, "lower_mark_eV": -7.7, "upper_mark_eV": -1.0}}, "states_at_the_fermi_level_per_eV_per_atom": 0.3, "mean_states_per_eV_per_atom_in_ranges_from_the_fermi_level": {"−1.5 to 0 eV": 0.4, "−0.3 to 0 eV": 0.24, "0 to 0.3 eV": 0.27, "0 to 1.5 eV": 0.66}, "shares_at_the_fermi_level_percent": {"Cr 3d": 45, "Al 3p": 31, "Lu 5d": 11, "the rest": 13}, "states_at_the_fermi_level_per_eV_per_atom_of_its_element": {"Lu 5d": 0.44, "Lu 4f": 0.001, "Cr 3d": 0.44, "Al 3p": 0.15}}, "structure": {"cell": {"a": 8.958, "c": 5.175}, "sites": [["Lu", "2a", 0, 0, 0], ["Cr", "8f", 0.25, 0.25, 0.25], ["Al", "8i", 0.3475, 0, 0], ["Al", "8j", 0.2759, 0.5, 0]], "relaxed_in": "r²SCAN", "starting_structure": "a calculated one from the Materials Project"}, "ground_state": {"method": "r²SCAN", "program": "our DFT code", "energy_above_hull_meV_per_atom": 8, "magnetic_order": "antiferromagnetic"}, "notes_on_the_results": {"notes": ["Within 1.5 eV of the Fermi level the density of states, per eV and atom and averaged over about 0.1 eV, is highest (1.00) at +1.10 eV. Within 1.5 eV of the Fermi level it is lowest (0.21) at −0.20 eV."]}, "run_times": {"this_property": ["Our DFT code, r²SCAN single point with density of states (26 atoms, 112 k-points, 832-point k-mesh for the density of states, spin-polarised): 63 s on 16 vCPUs (AMD EPYC)."]}}